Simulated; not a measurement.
{"formula": "V4SiTe4S4", "space_group": "F-43m", "property": "relaxed structure and formation energy", "method": {"name": "r²SCAN", "program": "dft", "known_error": "On compounds other than oxides and halides in our tests, it missed measured formation enthalpies by 0.06 eV per atom and volumes by 1.6% on average. Its competing phases and elements may have used any of our builds. Put on one zero, their energies agreed within 0.13 meV per atom in nine of ten, but about one magnetic run in fifty ended in another state."}, "notes": ["A learned potential took the relaxation's first steps, and DFT finished it. No distortion of lower symmetry was looked for, except any that an order of spins or orbitals brings, so the crystal may be unstable against one.", "The values with spin–orbit coupling rest on a further run, with no atom moved and the spins started along c. All the others leave it out.", "The hull is built from a list of measured and predicted phases of these elements, in the same method. Most of those were relaxed by a learned potential and then loosely by DFT, which in a few left the potential's cell as it was.", "In our tests the cohesive energies of 22 transition metals missed by 0.4 eV per atom on average, and a compound carries its elements' errors in proportion.", "The formation energy is relative to bcc V, diamond Si, trigonal Te and orthorhombic S₈.", "Our list of phases has no other structure of this formula, so none was compared.", "Its gap is called direct or indirect in the zone of the magnetic cell, which is twice as large as the crystal's primitive cell and folds its bands.", "r²SCAN can choose the wrong magnetic order, or give one to a crystal that really has none."], "caution": "Some of these results are doubtful; see the notes after them.", "values": {"formation_energy_eV_per_atom": -0.782, "energy_above_hull_meV_per_atom": 69, "cohesive_energy_eV_per_atom": 4.19, "band_gap_eV": 0.32, "gap_is_direct": false, "least_direct_gap_eV": 0.46, "density_g_per_cm3": 4.72, "volume_Å3_per_atom": 23.55, "magnetic_order": "antiferromagnetic", "kind_of_order_is_decided_in_this_method": false, "net_moment_μB_per_formula_unit": 0.0, "formation_energy_with_spin_orbit_eV_per_atom": -0.778, "band_gap_with_spin_orbit_eV": 0.28, "dimensions_of_bonding": 3, "is_polar": false, "nearest_neighbours_Å": {"V–S": 2.31, "Si–Te": 2.5}, "neighbours": {"V": "3 S at 2.31 Å, 3 Te at 2.91 Å and 3 V at 2.96 Å [VS₃Te₃ octahedron, angles 73 to 100°]", "Si": "4 Te at 2.50 Å [SiTe₄ tetrahedron]", "Te": "1 Si at 2.50 Å and 3 V at 2.91 Å", "S": "3 V at 2.31 Å"}, "lowest_mixture_of_other_formulas": [{"formula": "V3S4", "space_group": "C2/m", "share_of_atoms": 0.538, "formation_energy_eV_per_atom": -1.304, "structure_is_from": "the Materials Project"}, {"formula": "VTe2", "space_group": "Pa-3", "share_of_atoms": 0.231, "formation_energy_eV_per_atom": -0.54, "structure_is_by_analogy": true}, {"formula": "Si2Te3", "space_group": "P1", "share_of_atoms": 0.192, "formation_energy_eV_per_atom": -0.129, "structure_is_from": "our own calculations"}, {"formula": "Te", "share_of_atoms": 0.038}], "energy_above_that_mixture_meV_per_atom": 69}, "structure": {"cell": {"a": 10.699}, "sites": [["V", "16e", 0.4022, 0.4022, 0.4022], ["Si", "4a", 0, 0, 0], ["Te", "16e", 0.1349, 0.1349, 0.1349], ["S", "16e", 0.6168, 0.6168, 0.6168]], "relaxed_in": "r²SCAN", "before_relaxation": {"source": "a calculated one, made by putting other elements into a structure from the Materials Project or the Crystallography Open Database and relaxing it with the learned potential PET-OMat", "space_group": "F-43m", "cell": {"a": 10.572}, "sites": [["V", "16e", 0.4073, 0.4073, 0.4073], ["Si", "4a", 0, 0, 0], ["Te", "16e", 0.1374, 0.1374, 0.1374], ["S", "16e", 0.6207, 0.6207, 0.6207]]}}, "notes_on_the_results": {"notes": ["Through its 3 Te and 3 S, V shares edges with 6 V, and corners with 3 Si. Through its 4 Te, Si shares corners with 12 V.", "The magnetic order is undecided, since the states that were compared may fill their orbitals differently.", "In its magnetic order, a distortion strains the crystal by up to 1.0% and shifts atoms by up to 0.02 Å, which is averaged out in the structure that is given. Before that averaging, V has 3 S (2 at 2.29 and 1 at 2.36 Å).", "Without a U, the gap in r²SCAN of a compound with moments on an open d shell can be several times too narrow."]}, "run_times": {"relaxation_and_ground_state": ["The learned potential PET-OMat, first guess at the structure, which DFT may not use (13 atoms): 9 s on 4 vCPUs (Intel Xeon).", "r²SCAN single point, 6 runs (13 atoms, spin-polarised): from 13 s (4×4×4 k-mesh, light settings) to 68 s (7×7×7 k-mesh) on 4 vCPUs, summing to 2.8 min.", "r²SCAN single point (13 atoms, 128 k-points, spin-polarised, light settings): 7 s on 16 vCPUs (AMD EPYC).", "r²SCAN relaxation (13 atoms, 5×5×5 k-mesh, spin-polarised, 6 steps): 1.7 min on 4 vCPUs (AMD EPYC).", "r²SCAN single point, 15 runs: from 8 s (13 atoms, 4×4×4 k-mesh, spin-polarised, light settings) to 98 s (13 atoms, 5×5×5 k-mesh, spin-polarised) on 4 vCPUs, summing to 9.6 min.", "r²SCAN single point, 6 runs (spin-polarised): from 11 s (13 atoms, 5×5×5 k-mesh, light settings) to 53 s (26 atoms, 64 k-points) on 16 vCPUs (Intel Xeon), summing to 2.5 min.", "r²SCAN single point, 2 runs (spin-polarised): 3 s (13 atoms, 4×4×4 k-mesh, light settings) and 4 s (26 atoms, 64 k-points) on one H100 GPU.", "r²SCAN relaxation, 4 runs (spin-polarised): from 41 s (13 atoms, 5×5×5 k-mesh, 7 steps) to 5.3 min (26 atoms, 36 k-points, 8 steps) on 4 vCPUs, summing to 8.8 min.", "r²SCAN relaxation, 2 runs (26 atoms, 36 k-points, spin-polarised, 8 steps): 30 s to 2.0 min each on 16 vCPUs (Intel Xeon).", "r²SCAN relaxation (26 atoms, 36 k-points, spin-polarised, 7 steps): 6 s on one H100 GPU.", "r²SCAN single point (13 atoms, 3×3×3 k-mesh, spin-polarised): 11 s on 4 vCPUs (AMD EPYC).", "r²SCAN single point (13 atoms, 7×7×7 k-mesh, spin-polarised): 12 s on 16 vCPUs (AMD EPYC).", "r²SCAN relaxation (13 atoms, 5×5×5 k-mesh, spin-polarised, 6 steps): 14 s on 16 vCPUs (AMD EPYC).", "r²SCAN single point with band energies (26 atoms, 64 k-points, bands at 64 k-points, spin-polarised): 5 s on one H100 GPU.", "r²SCAN single point with band energies, 3 runs (26 atoms, spin-polarised): from 49 s (36 k-points, bands at 13 k-points) to 5.1 min (64 k-points, bands at 61 k-points) on 4 vCPUs (Intel Xeon), summing to 8.1 min.", "r²SCAN+SOC single point with band energies (26 atoms, 36 k-points, bands at 13 k-points): 6.4 min on 16 vCPUs (Intel Xeon).", "Together these used 5.3 vCPU-hours and 19 s of an H100."]}}